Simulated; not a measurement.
{"formula": "WPd9Cu2", "space_group": "P4/mmm", "property": "relaxed structure and formation energy", "method": {"name": "r²SCAN", "program": "dft", "known_error": "On alloys and other crystals with few anions or none in our tests, it missed measured formation enthalpies by 0.05 eV per atom and volumes by 1.5% on average. Its competing phases and elements may have used any of our builds. Put on one zero, their energies agreed within 0.13 meV per atom in nine of ten, but about one magnetic run in fifty ended in another state."}, "notes": ["A learned potential took the relaxation's first steps, and DFT finished it. No distortion of lower symmetry was looked for, except any that an order of spins or orbitals brings, so the crystal may be unstable against one.", "The values with spin–orbit coupling rest on a further run, with no atom moved. All the others leave it out.", "The hull is built from a list of measured and predicted phases of these elements, in the same method. Most of those were relaxed by a learned potential and then loosely by DFT, which in a few left the potential's cell as it was.", "In our tests the cohesive energies of 22 transition metals missed by 0.4 eV per atom on average, and a compound carries its elements' errors in proportion.", "The states at the Fermi level are averaged over about 0.1 eV.", "A label such as Pd1 counts that element's sites, in the structure's order.", "The formation energy is relative to bcc W, fcc Pd (ferromagnetic in r²SCAN, unlike the real metal; the moments lower that metal by about 10 meV per Pd atom) and fcc Cu.", "Our list of phases has no other structure of this formula, so none was compared."], "values": {"formation_energy_eV_per_atom": -0.058, "energy_above_hull_meV_per_atom": 54, "cohesive_energy_eV_per_atom": 4.45, "band_gap_eV": 0.0, "states_at_fermi_level_per_eV_per_atom": 0.87, "unenhanced_sommerfeld_coefficient_mJ_per_K2_per_mol_of_atoms": 2.05, "density_g_per_cm3": 12.17, "volume_Å3_per_atom": 14.42, "magnetic_order": "none", "formation_energy_with_spin_orbit_eV_per_atom": -0.056, "band_gap_with_spin_orbit_eV": 0.0, "states_at_fermi_level_with_spin_orbit_per_eV_per_atom": 0.85, "dimensions_of_bonding": 3, "is_polar": false, "nearest_neighbours_Å": {"Pd–Cu": 2.69, "Pd–Pd": 2.71, "W–Pd": 2.71}, "neighbours": {"W": "12 Pd (8 at 2.71 and 4 at 2.74 Å) [cuboctahedron]", "Pd1": "8 Pd at 2.71 Å and 4 W at 2.74 Å [cuboctahedron]", "Pd2": "4 Cu at 2.69 Å and 8 Pd at 2.74 Å [cuboctahedron]", "Pd3": "8 Pd at 2.74 Å and 4 Cu at 2.74 Å [cuboctahedron]", "Pd4": "2 W at 2.71 Å, 8 Pd (2 at 2.71 and 6 at 2.74 Å) and 2 Cu at 2.79 Å [cuboctahedron]", "Cu": "12 Pd (4 at 2.69, 4 at 2.74 and 4 at 2.79 Å) [cuboctahedron]"}, "shortest_distances_of_other_pairs_Å": {"Cu–Cu": 3.72, "W–W": 3.88, "W–Cu": 3.9}, "lowest_mixture_of_other_formulas": [{"formula": "WPd8", "space_group": "I4/mmm", "share_of_atoms": 0.656, "formation_energy_eV_per_atom": -0.107, "structure_is_from": "Alexandria"}, {"formula": "PdCu", "space_group": "Pm-3m", "share_of_atoms": 0.333, "formation_energy_eV_per_atom": -0.124, "structure_is_from": "the Materials Project"}, {"formula": "W", "share_of_atoms": 0.01}], "energy_above_that_mixture_meV_per_atom": 54}, "structure": {"cell": {"a": 3.877, "c": 11.516}, "sites": [["W", "1a", 0, 0, 0], ["Pd", "1c", 0.5, 0.5, 0], ["Pd", "2e", 0, 0.5, 0.5], ["Pd", "2h", 0.5, 0.5, 0.332], ["Pd", "4i", 0, 0.5, 0.1643], ["Cu", "2g", 0, 0, 0.3387]], "relaxed_in": "r²SCAN", "before_relaxation": {"source": "a calculated one from the Alexandria database", "space_group": "P4/mmm", "cell": {"a": 3.913, "c": 11.699}, "sites": [["W", "1a", 0, 0, 0], ["Pd", "1c", 0.5, 0.5, 0], ["Pd", "2e", 0, 0.5, 0.5], ["Pd", "2h", 0.5, 0.5, 0.3317], ["Pd", "4i", 0, 0.5, 0.1637], ["Cu", "2g", 0, 0, 0.3382]]}}, "notes_on_the_results": {"notes": ["No lower state came from starting with parallel or opposed spins."]}, "run_times": {"relaxation_and_ground_state": ["The learned potential PET-MAD, first guess at the structure, which DFT may not use (12 atoms): 17 s on 4 vCPUs (AMD EPYC).", "r²SCAN single point, 20 runs (12 atoms): from 12 s (200 k-points, light settings) to 56 s (243 k-points, spin-polarised, light settings) on 4 vCPUs (AMD EPYC), summing to 8.9 min.", "r²SCAN single point, 2 runs (24 atoms, spin-polarised, light settings): 21 s (98 k-points) and 24 s (100 k-points) on 16 vCPUs (AMD EPYC).", "r²SCAN relaxation (12 atoms, 256 k-points, 4 steps): 12 s on 16 vCPUs (AMD EPYC).", "r²SCAN single point with band energies (12 atoms, 256 k-points, bands at 126 k-points): 7 s on 16 vCPUs (AMD EPYC).", "r²SCAN single point with density of states (12 atoms, 128 k-points, 1,024-point k-mesh for the density of states): 32 s on 4 vCPUs (AMD EPYC).", "r²SCAN+SOC single point with density of states (12 atoms, 128 k-points, 1,024-point k-mesh for the density of states): 33 s on 16 vCPUs (AMD EPYC).", "Together these used 65 vCPU-minutes."]}}